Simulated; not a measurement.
{"formula": "FeVSbO6", "space_group": "P4_2nm", "property": "band gap and magnetic moments under pressure", "method": {"name": "r²SCAN+U (U = 2.5 eV on Fe and 1 eV on V), from cells of slightly less and more volume with the shape and atoms relaxed, at 0 K", "program": "dft", "known_error": "In our tests of r²SCAN on nine mostly stiff crystals without moments, the gap's dE/d ln V was on average 1.0 eV from the measured one and its dE/dP 7 meV per GPa, though a soft crystal's error per GPa can be many times that, and those tests say nothing of a magnet's slopes."}, "notes": ["The slopes leave out spin–orbit coupling, which can change them.", "The remaining notes are on the crystal's structure and ground state.", "In our tests on oxides, the gap in r²SCAN with a U missed measured ones by 0.5 eV on average, and was about as often too wide as too narrow.", "r²SCAN+U can choose the wrong magnetic order, or give one to a crystal that really has none."], "caution": "Some of these results are doubtful; see the notes after them.", "values": {"gap_slope_with_pressure_meV_per_GPa": 2.2, "gap_slope_with_log_volume_eV": -0.49, "least_direct_gap_slope_with_log_volume_eV": -0.49, "log_moment_slope_with_log_volume": 0.17, "hydrostatic_bulk_modulus_GPa": 224}, "structure": {"cell": {"a": 4.574, "c": 9.153}, "sites": [["Fe", "2a", 0, 0, 0], ["V", "2a", 0, 0, 0.3317], ["Sb", "2a", 0, 0, 0.6643], ["O", "4c", 0.1916, 0.1916, 0.4941], ["O", "4c", 0.1951, 0.1951, 0.1679], ["O", "4c", 0.2044, 0.2044, 0.8276]], "relaxed_in": "r²SCAN+U (U = 2.5 eV on Fe and 1 eV on V)", "starting_structure": "a calculated one from the Materials Project"}, "ground_state": {"method": "r²SCAN+U", "program": "dft", "energy_above_hull_meV_per_atom": 0, "band_gap_eV": 1.66, "band_gap_with_spin_orbit_eV": 1.66, "magnetic_order": "antiferromagnetic"}, "notes_on_the_results": {"notes": ["With 2% less and more volume (steps of 0.02 in ln V), and the shape and atoms relaxed, in the same magnetic order, the pressure changes by +4.69 and −4.26 GPa, which is a bulk modulus of 224 GPa. Each 1% of volume changes a by 0.39% and c by 0.22%.", "The r²SCAN+U gap changes by +9 meV when squeezed and by −11 meV when stretched, so dE/d ln V is −0.49 eV and dE/dP is 2.2 meV per GPa.", "The gap stays direct, so the least direct gap has nearly the same slope.", "The integral of the spin density's size, which is 0.66 μB per atom, changes by −0.33% when squeezed and by +0.35% when stretched, so d ln m/d ln V is 0.17.", "A slope of under 1 eV in the volume is within the method's error, so even its sign is unsure."]}, "run_times": {"this_property": ["r²SCAN+U relaxation in a fixed cell, 5 runs (36 atoms, 100 k-points, spin-polarised): from 36 s (1 step) to 78 s (5 steps) on 16 vCPUs (AMD EPYC), summing to 4.7 min.", "r²SCAN+U single point with band energies, 3 runs (36 atoms, 100 k-points, bands at 32 k-points, spin-polarised): 58 to 66 s each on 16 vCPUs (AMD EPYC), summing to 3.1 min.", "Together these used 2.1 vCPU-hours."]}}